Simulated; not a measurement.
{"subject": "4H-SiC with N on 2.08% of the C sites (1.0×10²¹ cm⁻³)", "series": ["Dopants on 2.08% of the C sites of 4H-SiC (1.0×10²¹ cm⁻³)", "N on C in 4H-SiC"], "host": {"name": "4H-SiC", "space_group": "P6_3mc", "conventional_vectors_ang": {"a": [1.539, -2.665, 0.0], "b": [-3.078, 0.0, 0.0], "c": [0.0, 0.0, -10.077]}, "about": "Its lattice was relaxed beforehand in our DFT code, with r²SCAN.", "conduction_edge_at": "M", "valence_edge_at": "Γ"}, "cell": {"about": "One neutral dopant in a periodic cell with the undoped lattice, so the dopants form an ordered array, all of them substitutional, with no pairs, clusters or compensating defects. It doesn't show whether so much can be dissolved, or how much of it would be active in a real sample. In particular, one neutral dopant can't form a negative DX centre by taking another's electron.", "formula": "Si48C47N", "nearest_dopants_apart_ang": 10.1, "vectors_ang": [[0.0, 0.0, -10.077], [-9.233, -5.331, 0.0], [-9.233, 5.331, 0.0]]}, "structure": {"method": "r²SCAN in VASP 6.6.1 (our patched build), on a k-mesh of 3×3×3, through Γ, with our own optimiser. PBEsol first relaxed 12 starts with no symmetry in a cell of 72 atoms: the dopant on each of the 2 distinct sites, and on the best one or two, with its neighbours moved out or in, with a bond broken in either of two ways, and shaken. r²SCAN then relaxed the lowest few there, each with the symmetry that it nearly had, and the best once more with no symmetry and a bond stretched. The lowest, and up to three others that might be lower at this concentration, were then relaxed in this cell. A form with less symmetry is taken only if it's lower by about 0.03 eV. In r²SCAN, a dopant whose valence differs from the replaced atom's began with a moment, and unless one is given lost it, or was lower without it. A hybrid's own relaxation, which wasn't run, might trap a carrier that this leaves free.", "site": "C 2a, beside 4 Si (quasi-cubic)", "point_group": "3m", "keeps_the_site's_symmetry": true, "dopant's_move_ang": 0.0, "bonds_ang": ["Si 1.913", "Si 1.914", "Si 1.914", "Si 1.914"], "the_replaced_atom's_bonds_ang": ["Si 1.886", "Si 1.886", "Si 1.886", "Si 1.889"], "atoms_near_the_dopant_ang": ["N 0.000 0.000 0.000", "Si 0.000 0.000 -1.913", "Si -1.561 -0.902 0.642", "Si 0.000 1.803 0.642", "Si 1.562 -0.902 0.642", "C 0.000 -1.770 -2.496", "C 1.533 0.885 -2.496", "C -1.533 0.885 -2.496", "C -3.061 0.003 0.000", "C 1.528 -2.653 0.000", "C -1.528 -2.653 0.000", "C 1.533 2.650 0.000", "C -1.533 2.650 0.000", "C 3.061 0.003 0.000", "C -1.529 -0.883 2.516", "C 0.000 1.766 2.516", "C 1.529 -0.883 2.516", "Si 0.000 0.000 3.160", "Si -3.081 0.000 -1.888", "Si 1.541 -2.668 -1.888", "Si 0.000 -3.559 0.631", "Si -1.541 -2.668 -1.888", "Si 3.082 1.779 0.631", "Si 1.540 2.669 -1.888", "Si -1.540 2.669 -1.888", "Si -3.082 1.779 0.631", "Si 3.081 0.000 -1.888"], "other_forms": [{"energy_over_it_eV": 0.01, "site": "C 2b, beside 4 Si (hexagonal)", "point_group": "3m", "keeps_the_site's_symmetry": true, "dopant's_move_ang": 0.0, "bonds_ang": ["Si 1.911", "Si 1.911", "Si 1.911", "Si 1.917"]}], "notes": ["Another site or form lies close, and the other methods might prefer it."]}, "lattice_strain": {"method": "r²SCAN in VASP 6.6.1 (our patched build): the doped cell's stress, less the undoped cell's and corrected for the plane waves' cutoff and the forces left on its atoms, over the host's stiffness. This is the strain that would free the cell, to first order, averaged over the dopant's orientations. It includes the free carriers' own effect. The bands below are at the undoped lattice, and the gap's further change is the undoped host's under this strain, in r²SCAN.", "known_error": "Against measured lattices, for 17 dopants in Si, Ge, diamond, GaAs, GaSb and two oxides, the median error in the strain over the dopants' density was 0.25 Å³, or 9%, with every sign right, which passed our check. In those oxides, Nb's in SrTiO₃ was 1% too large, and Sn's in In₂O₃ 37% too small. It has no layered host.", "mean_linear_strain_percent": -0.069, "by_axis_percent": {"across c": -0.086, "along c": -0.035}, "linear_strain_over_the_dopants'_density_ang3": -0.68, "gap's_further_change_eV": -0.002}, "bands": {"method": "Each method is a self-consistent run in VASP 6.6.1 (our patched build) on the structure above, with a Gaussian smearing of 0.08 eV and no spin–orbit coupling. Our own script unfolds its orbitals by projecting them on the host's Bloch states. A doped cell's band edge is where most of the weight of the host's edge state has gone, so the dopant's own states may lie in the gap beyond it. Where the dopant splits degenerate states, an edge or valley is the mean of those that fold onto one k-point of the cell. Changes are from the same cell with no dopant, and an edge's own shift is against the mean potential at the cores of the host's atoms beyond the dopant's neighbours. A share on an atom is that of the weight within all the atoms' spheres. Carriers count as free where over half of their orbital (or 35%, if that gives a whole number of them) lies on the host's few states nearest the edge, or nearly all on its nearest dozen, and the edge itself holds some. Two filled orbitals that share one such state evenly count as one. The plane waves reach 430 eV, with the PAW files C_GW, N_GW and Si_GW. The undoped host's Fermi surface for that many carriers comes from fine k-meshes of its primitive cell, in the same method, at 0 K, and gives the rigid bands' values. The unfolded band's shift and slope at 2 pairs of k-points then give the values with the dopant, and those with the same carriers in a uniform background in its place. Those points lie away from the array's Bragg planes, on HSE06's surface for the nearest of 0.5, 1, 2 or 3 carriers in the cell. An ordered array also slows an orbital just by mixing in the host's states that it folds nearby, as a random alloy wouldn't. So the slope is divided by that which the same mixture of up to 14 of the nearest would have in the rigid bands. The Fermi level and the edges keep the array's repulsion between those states, except among nearly level ones, whose mean is taken. The optical mass is ne²/ε₀ωp², with ωp unscreened, so a measured plasma edge lies lower by about √ε∞. It has no enhancement by phonons. None of these functionals has the carriers' dynamical screening, which narrows a real doped crystal's gap, and only the hybrid has part of their exchange. The array folds host states near the conduction edge onto each other, and the dopant's self-consistent potential mixes them. The scattering potential is the root-mean-square matrix element between those that first become nearly level, about 0.00 eV from the edge and 1.18 Å⁻¹ apart, times the cell's volume. Where a second band is nearly level at the same wavevector, the mean includes the element with it too, which may be zero by symmetry. In the Born approximation the rate of scattering between them goes as its square. It isn't a mobility, and says nothing of scattering between other states. It's left out where the dopant mixes them strongly with further levels.", "known_error": "The masses missed our check against measured plasma energies: for 10 pairs of host and dopant, HSE06's median error was 32%, and the meta-GGAs' 19 to 34%. In HSE06, Mo in In₂O₃ got no mass, and counts as a miss. P in Ge was within 1%, Sn in In₂O₃ about 10% too light, C in GaAs 45% too heavy, and Nb in SrTiO₃ 65% too light. Two labs' masses for Al in ZnO themselves differ by a factor of 1.8. The rise of the absorption edge, or of the Fermi level over the valence edge, missed our check: for 10 donors in oxides and GaN, HSE06's was always above the measured one, by a median of 0.24 eV, or 82%, and the meta-GGAs' by 0.23 to 0.29 eV. It had the right order in 39 of the 41 pairs of one lab's samples that differ by over 0.05 eV. The gap's narrowing by carriers missed our check: for Si in β-Ga₂O₃ and Zn in GaAs, HSE06 gave only about 12% of that inferred from measurements, and the meta-GGAs about 5%. In our tests on F in ZnO and Al in Si, a cutoff of 620 eV with finer grids moved the meta-GGAs' change of gap, Fermi level and mass by at most 1%. For Al in 54 atoms of Si, a finer k-mesh moved HSE06's by 3%, 1% and under 1%. The array's shape matters. For 147 dopants in two shapes of cell, scaled to one concentration, r²SCAN's change of gap differed by a median of 0.012 eV (28% of it), and for one in ten by over 0.04 eV, or more than its own size. Between two shapes of cell, for 120 donors and acceptors in r²SCAN, the dopant's effect on the Fermi level differed by a median of 0.006 eV (2% of its depth), and for one in ten by over 0.04 eV (9%). Its effect on the mass differed by under 4% of the mass for nine in ten.", "HSE06, a screened hybrid": {"k_mesh": "2×2×2, shifted off Γ", "spin": "It was run without spin.", "outcome": "Each dopant gives 1 free electron to the host's conduction band, or 1.0×10²¹ cm⁻³.", "undoped_gap_eV": 3.136, "gap_change_eV": -0.066, "conduction_edge": {"shift_eV": -0.11, "weight_kept_percent": 99, "on_the_dopant_percent": 1.9, "split_between": [{"shift_eV": -0.347, "weight_percent": 29}, {"shift_eV": -0.022, "weight_percent": 66}]}, "valence_edge": {"shift_eV": -0.045, "weight_kept_percent": 98, "on_the_dopant_percent": 0.7}, "free_electrons": {"with_the_dopant": {"fermi_level_above_the_conduction_edge_eV": 0.351, "fermi_level_above_the_valence_edge_eV": 3.421, "optical_mass_in_electron_masses": 0.409, "unscreened_plasma_energy_eV": 1.84}, "undoped_in_a_uniform_background": {"gap_change_eV": -0.034, "fermi_level_above_the_conduction_edge_eV": 0.334, "optical_mass_in_electron_masses": 0.415, "unscreened_plasma_energy_eV": 1.83}, "undoped_with_rigid_bands": {"fermi_level_above_the_conduction_edge_eV": 0.329, "optical_mass_in_electron_masses": 0.42, "optical_mass_by_axis": {"across c": 0.363, "along c": 0.612}, "unscreened_plasma_energy_eV": 1.82, "states_at_the_fermi_level_per_eV_cm3": 6.5e+21}}, "band_at_the_fermi_surface": {"slope_over_the_undoped_band's": 1.03, "at_each_pair_of_k_points": [1.06, 1.01], "with_only_the_seven_nearest_put_down_to_the_array": 1.03, "with_the_array's_own_slowing": 1.03, "weight_kept_percent": 98, "on_the_dopant_percent": 3.0, "mostly_in_its_shell": "s", "on_the_replaced_atom_when_undoped_percent": 0.9}, "scattering_potential_for_electrons_eV_ang3": 68.0}, "r²SCAN, a meta-GGA": {"k_mesh": "5×5×5, through Γ", "spin": "It was run without spin.", "outcome": "Each dopant gives 1 free electron to the host's conduction band, or 1.0×10²¹ cm⁻³.", "undoped_gap_eV": 2.605, "gap_change_eV": -0.042, "conduction_edge": {"shift_eV": -0.086, "weight_kept_percent": 99, "on_the_dopant_percent": 2.0, "split_between": [{"shift_eV": -0.288, "weight_percent": 29}, {"shift_eV": -0.009, "weight_percent": 66}]}, "valence_edge": {"shift_eV": -0.044, "weight_kept_percent": 98, "on_the_dopant_percent": 0.7}, "free_electrons": {"with_the_dopant": {"fermi_level_above_the_conduction_edge_eV": 0.348, "fermi_level_above_the_valence_edge_eV": 2.911, "optical_mass_in_electron_masses": 0.423, "unscreened_plasma_energy_eV": 1.81}, "undoped_in_a_uniform_background": {"gap_change_eV": -0.009, "fermi_level_above_the_conduction_edge_eV": 0.332, "optical_mass_in_electron_masses": 0.428, "unscreened_plasma_energy_eV": 1.8}, "undoped_with_rigid_bands": {"fermi_level_above_the_conduction_edge_eV": 0.331, "optical_mass_in_electron_masses": 0.428, "optical_mass_by_axis": {"across c": 0.373, "along c": 0.609}, "unscreened_plasma_energy_eV": 1.8, "states_at_the_fermi_level_per_eV_cm3": 6.6e+21}, "rigid_bands'_change_with_spin_orbit_coupling": {"fermi_level's_depth_eV": 0.0, "optical_mass_percent": 0}}, "band_at_the_fermi_surface": {"slope_over_the_undoped_band's": 1.01, "at_each_pair_of_k_points": [1.04, 0.99], "with_only_the_seven_nearest_put_down_to_the_array": 1.01, "with_the_array's_own_slowing": 1.01, "weight_kept_percent": 98, "on_the_dopant_percent": 3.2, "mostly_in_its_shell": "s", "on_the_replaced_atom_when_undoped_percent": 0.9}, "scattering_potential_for_electrons_eV_ang3": 59.0}, "TASK, a meta-GGA made for band gaps": {"k_mesh": "5×5×5, through Γ", "spin": "It was run without spin.", "outcome": "Each dopant gives 1 free electron to the host's conduction band, or 1.0×10²¹ cm⁻³.", "undoped_gap_eV": 2.954, "gap_change_eV": -0.053, "conduction_edge": {"shift_eV": -0.1, "weight_kept_percent": 99, "on_the_dopant_percent": 1.9, "split_between": [{"shift_eV": -0.309, "weight_percent": 30}, {"shift_eV": -0.018, "weight_percent": 66}]}, "valence_edge": {"shift_eV": -0.047, "weight_kept_percent": 98, "on_the_dopant_percent": 0.6}, "free_electrons": {"with_the_dopant": {"fermi_level_above_the_conduction_edge_eV": 0.396, "fermi_level_above_the_valence_edge_eV": 3.297, "optical_mass_in_electron_masses": 0.397, "unscreened_plasma_energy_eV": 1.87}, "undoped_in_a_uniform_background": {"gap_change_eV": -0.026, "fermi_level_above_the_conduction_edge_eV": 0.382, "optical_mass_in_electron_masses": 0.416, "unscreened_plasma_energy_eV": 1.83}, "undoped_with_rigid_bands": {"fermi_level_above_the_conduction_edge_eV": 0.38, "optical_mass_in_electron_masses": 0.415, "optical_mass_by_axis": {"across c": 0.37, "along c": 0.55}, "unscreened_plasma_energy_eV": 1.83, "states_at_the_fermi_level_per_eV_cm3": 6.1e+21}}, "band_at_the_fermi_surface": {"slope_over_the_undoped_band's": 1.05, "at_each_pair_of_k_points": [1.11, 1.0], "with_only_the_seven_nearest_put_down_to_the_array": 1.05, "with_the_array's_own_slowing": 1.05, "weight_kept_percent": 95, "on_the_dopant_percent": 3.0, "mostly_in_its_shell": "s", "on_the_replaced_atom_when_undoped_percent": 1.0}, "scattering_potential_for_electrons_eV_ang3": 63.0}, "LAK, a meta-GGA made for gaps and bonding": {"k_mesh": "5×5×5, through Γ", "spin": "It was run without spin.", "outcome": "Each dopant gives 1 free electron to the host's conduction band, or 1.0×10²¹ cm⁻³.", "undoped_gap_eV": 3.008, "gap_change_eV": -0.055, "conduction_edge": {"shift_eV": -0.099, "weight_kept_percent": 99, "on_the_dopant_percent": 1.9, "split_between": [{"shift_eV": -0.32, "weight_percent": 29}, {"shift_eV": -0.017, "weight_percent": 66}]}, "valence_edge": {"shift_eV": -0.044, "weight_kept_percent": 98, "on_the_dopant_percent": 0.6}, "free_electrons": {"with_the_dopant": {"fermi_level_above_the_conduction_edge_eV": 0.343, "fermi_level_above_the_valence_edge_eV": 3.295, "optical_mass_in_electron_masses": 0.435, "unscreened_plasma_energy_eV": 1.79}, "undoped_in_a_uniform_background": {"gap_change_eV": -0.025, "fermi_level_above_the_conduction_edge_eV": 0.326, "optical_mass_in_electron_masses": 0.44, "unscreened_plasma_energy_eV": 1.78}, "undoped_with_rigid_bands": {"fermi_level_above_the_conduction_edge_eV": 0.324, "optical_mass_in_electron_masses": 0.442, "optical_mass_by_axis": {"across c": 0.386, "along c": 0.622}, "unscreened_plasma_energy_eV": 1.77, "states_at_the_fermi_level_per_eV_cm3": 6.7e+21}}, "band_at_the_fermi_surface": {"slope_over_the_undoped_band's": 1.02, "at_each_pair_of_k_points": [1.05, 0.99], "with_only_the_seven_nearest_put_down_to_the_array": 1.02, "with_the_array's_own_slowing": 1.02, "weight_kept_percent": 98, "on_the_dopant_percent": 3.0, "mostly_in_its_shell": "s", "on_the_replaced_atom_when_undoped_percent": 0.9}, "scattering_potential_for_electrons_eV_ang3": 64.0}, "agreement": "The methods agree on the number of free carriers. At the undoped lattice the gap narrows in HSE06, r²SCAN, TASK and LAK. Against the rigid bands', the optical mass changes by no more than 8% in HSE06, r²SCAN, TASK and LAK."}, "run_times": ["PBEsol relaxation of a doped cell in VASP, 12 runs (72 atoms): 187 to 567 s each on 8 vCPUs (AMD EPYC, Intel Xeon).", "r²SCAN relaxation of a doped cell in VASP, 3 runs (72 atoms): 398 to 1,797 s each on 32 vCPUs (AMD EPYC, Intel Xeon).", "r²SCAN relaxation of a doped cell in VASP, 2 runs (96 atoms): 806 to 843 s each on 16 vCPUs (AMD EPYC).", "r²SCAN bands of the doped cell in VASP (96 atoms): 969 s on 32 vCPUs (AMD EPYC).", "r²SCAN stress of the doped cell in VASP (96 atoms): 1,182 s on 32 vCPUs (AMD EPYC).", "r²SCAN stress of the undoped cell in VASP (96 atoms): 1,044 s on 32 vCPUs (AMD EPYC).", "r²SCAN bands of the undoped cell in VASP (96 atoms): 635 s on 32 vCPUs (AMD EPYC).", "r²SCAN bands of the undoped cell with carriers in a uniform background in VASP (96 atoms): 962 s on 32 vCPUs (AMD EPYC).", "TASK bands of the doped cell in VASP (96 atoms): 791 s on 32 vCPUs (Intel Xeon).", "TASK bands of the undoped cell in VASP (96 atoms): 754 s on 32 vCPUs (AMD EPYC).", "TASK bands of the undoped cell with carriers in a uniform background in VASP (96 atoms): 435 s on 32 vCPUs (AMD EPYC).", "LAK bands of the doped cell in VASP (96 atoms): 838 s on 32 vCPUs (AMD EPYC).", "LAK bands of the undoped cell in VASP (96 atoms): 668 s on 32 vCPUs (AMD EPYC).", "LAK bands of the undoped cell with carriers in a uniform background in VASP (96 atoms): 512 s on 32 vCPUs (AMD EPYC).", "HSE06 bands of the doped cell in VASP (96 atoms): 2,588 s on 32 vCPUs (AMD EPYC).", "HSE06 bands of the undoped cell in VASP (96 atoms): 3,834 s on 32 vCPUs (AMD EPYC).", "HSE06 bands of the undoped cell with carriers in a uniform background in VASP (96 atoms): 2,711 s on 32 vCPUs (Intel Xeon)."]}